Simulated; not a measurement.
{"series": "Ti(CH3CH(CH3)O)4* → Ti(CH3CH(CH3)O)3* + CH3CH(CH3)O* on C54-TiSi₂(111)", "what_changes": "the layer that covers the face", "about": "These values are gathered from the members' own records, and the series may have further members that aren't given here. A pair of members is compared in the methods that have both. The methods disagree on it if two put it in opposite orders, each by more than any stated margin, and it's otherwise too close to tell if one is within that margin. Signs are counted likewise. A percentage is null where the mean size is within the margin. Agreement between methods doesn't show that they're right.", "quantities": [{"quantity": "the top above the free molecule, in eV", "methods_and_checks": ["Plane-wave PAW DFT. rev-vdW-DF2 made the structures and vibrations, from starts that learned potentials proposed, and r²SCAN+rVV10, optB88-vdW and RPBE are single points on those structures. optB88-vdW is close kin to rev-vdW-DF2, so their agreement shows little. RPBE has no dispersion, so it binds large fragments too weakly, to the slab and to each other. A star marks what is adsorbed. Energies are electronic, with no zero-point energy unless they say so. PET-MAD ran with D3 dispersion. A covered cell keeps its whole layer, and no barrier to getting through that is counted. Against 15 barriers of small molecules on Ru, Rh, Ir and NiAl, derived from measurements (three are those of functionals that match molecular beams, one of them RPBE), the mean absolute error was 0.41 eV (46% of the mean size) in rev-vdW-DF2, 0.50 (55%) in r²SCAN+rVV10, 0.35 (39%) in optB88-vdW and 0.16 (18%) in RPBE. On average rev-vdW-DF2 put the 7 from the gas 0.56 eV (77%) too low, the 5 splittings on the surface 0.29 eV (31%) too low and the 3 recombinations 0.28 eV (22%) too high. In rev-vdW-DF2, 29 differences between them of over 0.2 eV (0.87 on average) were 58% off, and 86% had the right sign. So rev-vdW-DF2 missed our pass mark (0.2 eV and 25%, with differences under 50% off and 85% right in sign). RPBE met it. Trends between faces are barely tested. No measured case had a halogen, a precursor or a large ligand, or was on Mo or a silicide. That check is of clean faces. Among spectators only two values were checked, water's binding among O on Ru and CO's barrier to burning among O on Rh (with 0.44 of a layer, against the measured 0.5), and the mean absolute error was 0.18 eV (20% of the mean size) in rev-vdW-DF2, 0.33 (37%) in r²SCAN+rVV10, 0.18 (21%) in optB88-vdW and 0.27 (30%) in RPBE. These are too few for a pass."], "members": [{"member": "none", "rev-vdW-DF2": -0.52, "r²SCAN+rVV10": -0.62, "optB88-vdW": -0.73, "RPBE": 1.58}, {"member": "CH3CH(CH3)O*, 5 in the cell, or 2.8 a nm²", "note": "Its own record lists doubts.", "rev-vdW-DF2": 0.41, "r²SCAN+rVV10": 0.22, "optB88-vdW": -0.05, "RPBE": 4.03}, {"member": "N(CH3)2*, 6 in the cell, or 3.3 a nm²", "note": "On the lowest proposed path DFT couldn't converge this step's saddle, so the barrier is only an estimate, which may be too high or too low. Its own record lists doubts.", "r²SCAN+rVV10": 1.08, "optB88-vdW": 0.75, "RPBE": 3.02}, {"member": "I*, 8 in the cell, or 4.4 a nm²", "note": "On the lowest proposed path DFT couldn't converge this step's saddle, so the barrier is only an estimate, which may be too high or too low. Its own record lists doubts. ", "rev-vdW-DF2": -0.04, "r²SCAN+rVV10": 0.06, "optB88-vdW": -0.38, "RPBE": 3.44}, {"member": "CH3*, 14 in the cell, or 7.7 a nm²", "note": "Its own record lists doubts. ", "rev-vdW-DF2": 1.99, "r²SCAN+rVV10": 1.95, "optB88-vdW": 1.65, "RPBE": 5.55}, {"member": "Cl*, 14 in the cell, or 7.7 a nm²", "note": "Its own record lists doubts. ", "rev-vdW-DF2": 0.06, "r²SCAN+rVV10": 0.06, "optB88-vdW": -0.26, "RPBE": 3.79}, {"member": "H*, 24 in the cell, or 13.2 a nm²", "note": "Its own record lists doubts. ", "r²SCAN+rVV10": -0.41, "optB88-vdW": -0.85, "RPBE": 1.91}, {"member": "Ti*, 32 in the cell, or 17.6 a nm²", "note": "On the lowest proposed path DFT couldn't converge this step's saddle, so the barrier is only an estimate, which may be too high or too low. Its own record lists doubts.", "rev-vdW-DF2": -5.11, "r²SCAN+rVV10": -5.46, "optB88-vdW": -5.32, "RPBE": -1.85}]}]}